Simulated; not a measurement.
{"material": "amorphous Fe₇₆Si₁₃B₉Nb₂", "nominal_atomic_percent": {"B": 9.0, "Fe": 76.0, "Nb": 2.0, "Si": 13.0}, "how_its_cells_were_made": "The learned potential PET-OMat-S 1.0 cooled 4 melts of about 100 atoms (starting temperature 2500 to 2700 K) at 69 to 230 K/ps, with its pressure corrected to DFT's, to 45% of their starting temperature, and then to 300 K in a few ps. VASP, in r²SCAN at one k-point, with collinear spin from a ferromagnetic start, then relaxed each glass's atoms and volume at 0 K. So fast a quench leaves more disorder than a real glass has, and the composition may really crystallise or unmix.", "cell": "Number 3 of 4. One cell's values scatter about the glass's.", "atoms_in_the_cell": {"B": 8, "Fe": 75, "Nb": 2, "Si": 13}, "structure": {"method": "A learned potential's quench, relaxed in r²SCAN by VASP.", "cubic_cell_side_angstrom": 10.421, "positions_angstrom": {"B": [[5.66, 3.87, 8.53], [10.36, 3.23, 9.5], [1.54, 3.38, 8.55], [6.1, 6.39, 1.47], [7.74, 1.21, 5.04], [0.51, 4.73, 5.72], [9.96, 10.37, 7.06], [7.28, 8.91, 6.08]], "Fe": [[9.29, 1.1, 3.29], [3.76, 2.5, 1.81], [5.3, 10.19, 9.36], [8.84, 9.99, 5.28], [2.93, 1.71, 8.25], [6.18, 8.56, 7.73], [7.22, 6.73, 5.9], [8.81, 4.83, 5.27], [8.36, 2.6, 8.72], [1.41, 7.93, 0.22], [5.5, 1.84, 7.96], [9.31, 8.36, 0.82], [7.9, 2.17, 1.29], [1.59, 2.8, 6.51], [8.21, 6.84, 2.76], [5.92, 0.06, 5.54], [7.75, 8.93, 9.54], [2.97, 5.82, 3.2], [7.79, 0.37, 7.44], [9.37, 7.47, 4.83], [4.66, 4.7, 1.63], [10.12, 3.6, 1.16], [4.1, 5.83, 5.4], [6.97, 8.51, 4.1], [5.57, 6.51, 3.48], [7.71, 6.73, 0.27], [9.88, 6.21, 6.98], [0.07, 5.24, 3.47], [2.21, 5.17, 7.27], [10.08, 3.9, 7.5], [0.82, 9.49, 3.88], [0.55, 8.71, 6.14], [0.73, 0.8, 5.54], [0.87, 5.23, 9.42], [5.92, 2.92, 0.05], [1.93, 3.77, 2.5], [4.48, 3.74, 6.7], [4.35, 3.7, 3.99], [7.51, 6.5, 8.34], [1.88, 10.12, 7.42], [5.61, 0.64, 1.31], [9.13, 2.1, 6.21], [5.86, 5.28, 10.05], [5.52, 7.65, 9.89], [0.35, 1.54, 8.24], [5.2, 8.21, 5.64], [1.42, 6.66, 5.17], [9.0, 9.1, 3.06], [0.48, 9.95, 1.46], [3.29, 8.72, 8.95], [6.92, 0.46, 3.33], [4.14, 7.01, 1.38], [1.73, 2.49, 0.06], [0.13, 3.03, 4.34], [2.29, 4.28, 4.88], [3.73, 1.64, 5.93], [2.44, 8.38, 2.42], [9.9, 5.98, 1.02], [6.53, 8.52, 1.61], [4.8, 9.27, 3.13], [1.85, 5.72, 1.15], [1.23, 7.44, 8.12], [6.13, 2.43, 5.29], [8.74, 4.71, 9.67], [10.3, 9.46, 8.96], [9.81, 1.21, 0.02], [8.84, 8.43, 7.33], [2.84, 0.32, 2.07], [7.3, 4.22, 7.22], [3.66, 3.85, 9.35], [8.03, 3.01, 3.92], [3.05, 7.84, 6.71], [3.01, 9.94, 4.94], [2.32, 1.81, 4.0], [3.23, 6.3, 9.55]], "Nb": [[7.66, 4.62, 1.88], [5.01, 6.07, 7.68]], "Si": [[1.75, 0.08, 9.9], [0.33, 7.46, 2.64], [8.16, 10.31, 1.32], [4.57, 1.13, 3.73], [6.34, 4.74, 4.98], [7.22, 0.93, 9.75], [0.83, 1.72, 2.2], [4.11, 9.22, 0.76], [3.98, 1.49, 10.24], [9.66, 7.09, 9.3], [4.28, 10.05, 7.19], [6.02, 2.71, 2.56], [3.44, 7.73, 4.31]]}}, "density": {"method": "The volume that VASP's r²SCAN gave after the learned potential's quench.", "known_error": "Against 31 measured amorphous metals it was 3% high on average, and its root-mean-square error in a change was 9%.", "g_per_cm3": 7.08}}